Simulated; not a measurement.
{"formula": "La3In4Ge", "space_group": "I4/mcm", "property": "surface energy and work function", "of": {"face": "(1 1 0)", "terminations": ["half a plane of In, with La at 0.29 Å beneath it as cut", "half a plane of In, with La2In4 at 1.75 Å beneath it as cut"]}, "method": {"name": "r²SCAN on a slab", "program": "dft", "known_error": "In our r²SCAN tests, work functions were 0.2 eV too low on average and up to 0.7 (37 faces of 16 crystals), and five elements' mean surface energies within 21% of measurement; compounds' are untested."}, "notes": ["The surface stress is rough: in our test on one face of a metal, it went from 0.8 to 1.9 N/m with the mesh and the thickness.", "The cut leaves half of one plane on each side, and a face that ends in a whole plane can have very different values.", "The slab's two sides differ, so its energy and stress are their means, and any pair of numbers is in the order of the terminations.", "The slab is bare and stoichiometric. A learned potential (PET-OMat) chose its cut and starting positions, from which r²SCAN relaxed it, with its middle held. A reconstruction may have been missed, and no other thickness was tried."], "structure": {"cell": {"a": 8.683, "c": 12.168}, "sites": [["La", "4a", 0, 0, 0.25], ["La", "8h", 0.166, 0.666, 0], ["In", "16l", 0.1423, 0.6423, 0.3149], ["Ge", "4c", 0, 0, 0]], "relaxed_in": "r²SCAN", "starting_structure": "a calculated one from the Materials Project", "slab": {"atoms": 32, "thickness_A": 12.3, "surface_cell": {"a": 8.64, "b": 8.64, "gamma": 90.5}}}, "values": {"mean_surface_energy_J_per_m2": 0.93, "work_function_eV": [3.33, 4.06], "mean_tensile_surface_stress_averaged_over_directions_N_per_m": 0.7, "outer_atoms_move_out_from_slab_middle_A": [{"In": -0.02}, {"In": -0.21}]}, "ground_state": {"method": "r²SCAN", "program": "dft", "energy_above_hull_meV_per_atom": 10, "magnetic_order": "none"}, "notes_on_the_results": {"notes": ["The cut breaks 17.4 La–In (3.26 to 3.50 Å), 4.0 In–In (2.93 to 3.08 Å) and 2.7 La–Ge (3.24 Å) bonds per nm², besides 1.3 In–In (3.49 Å) contacts, for the two new faces together.", "Another cut of this face gives 0.95 J/m², as the mean of its two sides."]}, "run_times": {"this_property": ["The learned potential PET-OMat, first guess at the structure, which DFT may not use (16 atoms): 9 s on 4 vCPUs (AMD EPYC).", "The learned potential PET-OMat, screening and relaxations of candidate slabs, 3 runs (at most 112 atoms): from 87 s (1 face) to 8.3 min (12 faces) on 16 vCPUs (AMD EPYC), summing to 12 min.", "r²SCAN relaxation in a fixed cell, 5 runs (cell with vacuum): from 52 s (32 atoms, 25 k-points, 6 steps) to 5.2 min (64 atoms, 15 k-points, 9 steps) on 16 vCPUs (AMD EPYC), summing to 12 min.", "r²SCAN single point, 9 runs: from 43 s (16 atoms, 490 k-points) to 3.2 min (64 atoms, 28 k-points, cell with vacuum) on 16 vCPUs (AMD EPYC), summing to 14 min.", "Together these used 10 vCPU-hours.", "These runs were for 5 cuts of its faces together."]}}